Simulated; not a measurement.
{"formula": "TiTe2", "space_group": "P-3m1", "property": "dilute substitutional solute", "of": {"solute": "Mn"}, "method": {"name": "r²SCAN+rVV10 supercell, relaxed in a fixed cell and corrected for its strain", "program": "dft", "known_error": "In pure non-magnetic metals, plain r²SCAN missed 22 measured heats of solution by 0.13 eV on average and up to 0.5, 32 changes of volume by 0.6 Å³ and up to 3.8, with transition metals' the worst, and 18 bindings with a vacancy by 0.07 eV and up to 0.2, and all three heats at saturation were 0.3 to 0.7 eV too high; no compound was checked."}, "notes": ["One atom of Mn took the place of one of Ti or Te in a supercell of 54 atoms that repeats every 11.3 Å, and the atoms were relaxed in the fixed cell. Each of two unlike sites was calculated.", "The values leave out spin–orbit coupling."], "caution": "Some of these results are doubtful; see the notes after them.", "structure": {"cell": {"a": 3.78, "c": 6.622}, "sites": [["Ti", "1a", 0, 0, 0], ["Te", "2d", "1/3", "2/3", 0.2565]], "relaxed_in": "r²SCAN+rVV10", "starting_structure": "a measured one from the Crystallography Open Database"}, "values": {"replaces": "Ti", "heat_of_solution_from_its_element_eV": -0.98, "chemical_potential_of_the_replaced_atom_for_that_heat_from_its_element_eV": -2.49, "heat_of_solution_at_saturation_eV": 0.24, "change_of_volume_Å3_per_solute_atom": 2.1, "solute_moment_μB": 3.6}, "ground_state": {"method": "r²SCAN+rVV10", "program": "dft", "energy_above_hull_meV_per_atom": 0, "magnetic_order": "none"}, "notes_on_the_results": {"notes": ["Its heat of solution on Ti is −0.98 eV, counted from antiferromagnetic δ-Mn (space group Im-3m, lower in r²SCAN+rVV10 than its usual form), so dissolving it gives off heat. That is for the growth of the host that favours the solute most, with a chemical potential, counted from the element at 0 K, of −2.49 eV for Ti, in equilibrium with elemental Te. The heat would be 1.36 eV on Te, in the growth that favours each. So those differences needn't be site preferences. The Mn prefers the site of Ti to that of Te by 2.94 eV where the host is grown poorest in Ti, and the site of Ti to that of Te by 1.14 eV where it is poorest in Te. At saturation the heat on Ti is 0.24 eV, with chemical potentials, counted from the elements at 0 K, of −1.21 eV for Mn and −2.49 eV for Ti, in equilibrium with solid MnTe₂ from the Materials Project. The higher the heat at saturation, the less dissolves.", "With the Mn on Ti, relaxing moves the nearest atoms: 6 Te by 0.04 Å inwards. The Mn stays on the site, and as nearest neighbours has 6 Te at 2.72 Å. By the cell's stress and the host's bulk modulus, each atom of Mn would swell the crystal by 2.1 Å³, or 8% of a mean atom's volume. The Mn has a moment of 3.58 μB. A real solute's may fluctuate or be screened, which this calculation can't show, and its size and heat depend on it. The cell has a net moment of 3.57 μB, along the solute's.", "With the Mn on Te, a check fails. It changes the moments of atoms over 5.4 Å away by up to 0.5 μB, so the supercell has left the crystal's magnetic state. That bears only on a much dearer site's figure.", "No site between the atoms was calculated. Each cell was relaxed again after the Mn had been pushed 0.3 Å off its place, so that no symmetry could hold it. That lowered the cell's energy by 0.61 eV for the lone Mn on Te, and the results above are for that form. A lower form may still have been missed. Zero-point motion and the entropy of vibrations are left out.", "The remaining notes are on the crystal's structure and ground state.", "Only estimates put some other structures of this formula higher, so one may still be lower. They rest on stored DFT results in the DFT code's r²SCAN, shifted by a fit to the scale of the DFT code's r²SCAN+rVV10. Only the shift depends on structures that a learned potential relaxed."]}, "run_times": {"this_property": ["Choice of a supercell: 4 s on 16 vCPUs (Intel Xeon).", "r²SCAN+rVV10 single point, 3 runs (3 atoms, 2,250 k-points): 8 to 17 s each on 4 vCPUs (AMD EPYC), summing to 40 s.", "r²SCAN+rVV10 single point, 5 runs (54 atoms, spin-polarised): from 49 s (18 k-points) to 5.0 min (5×5×5 k-mesh) on 16 vCPUs (AMD EPYC), summing to 12 min.", "r²SCAN+rVV10 single point (54 atoms, 5×5×5 k-mesh, spin-polarised): 7.1 min on 32 vCPUs (AMD EPYC).", "r²SCAN+rVV10 relaxation in a fixed cell, 9 runs (54 atoms, 18 k-points): from 42 s (4 steps) to 13 min (spin-polarised, 17 steps) on 16 vCPUs (AMD EPYC), summing to 30 min.", "Together these used 15 vCPU-hours.", "Its runs, timed or not, include those on the perfect crystal, but not any shared ones behind its elements' energies and its competing phases."]}}